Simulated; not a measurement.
{"formula": "Al2O3", "space_group": "R-3c", "property": "the electronic and static permittivities, Born charges and optical vibrations at Γ", "method": {"name": "the dielectric response, starting from the crystal as relaxed in PBE0", "program": "our DFT code", "run_in": "PBE0", "as_run": ["Our DFT code calculated the response to a field and the vibrations at Γ by perturbation theory in PBE0, for the relaxed crystal."], "by_quantity": ["birefringence: PBE0, of the electrons alone, at long wavelengths; in size", "refractive index: PBE0, of the electrons alone, at long wavelengths"], "in_general": "Perturbation theory gives the electronic permittivity and, except in most magnets, the Born charges. Where it can't take the ground state's functional, another stands in. Harmonic vibrations give the ions' part. Against measurements, r²SCAN's electronic permittivity was typically 5% off (HSE06's 2%), at worst 31% high or 66% low, and the top frequency 3%. Across 120 crystals, r²SCAN's static permittivity was typically 4% off below 20, and 21% above. Our DFT code gives the electrons' response and force constants. A repeat uses VASP. Our own scripts take slopes where runs give only forces or Berry phases, impose symmetry and sum rules, find the modes, and apply Gonze and Lee's formulas."}, "notes": ["Our DFT code calculated the response to a field and the vibrations at Γ by perturbation theory in PBE0, for the relaxed crystal."], "structure": {"cell": {"a": 4.753, "c": 12.977}, "sites": [["Al", "12c", 0, 0, 0.1481], ["O", "18e", 0.3062, 0, 0.25]], "relaxed_in": "PBE0", "starting_structure": "a measured one from the Crystallography Open Database"}, "values": {"electronic_permittivity": 3.03, "static_permittivity": 10.0, "refractive_index": 1.74, "birefringence": 0.006, "lowest_optical_vibration_at_Γ_in_cm⁻¹": 305, "highest_vibration_at_Γ_without_the_longitudinal_shift_in_cm⁻¹": 762, "highest_vibration_at_Γ_with_the_longitudinal_shift_in_cm⁻¹": 912}, "notes_on_the_results": {"notes": ["Electronic permittivity ε∞, with the ions held: 3.04 in the plane of a and b and 3.02 along c, with a mean of 3.03. Well below the gap and above the vibrations, the mean gives a refractive index of 1.740, and the birefringence is 0.006, with the lower index for a field along c.", "Born charges in e, as means over directions: Al +2.98, O −1.99 (principal values −2.25, −2.10 and −1.62).", "Static permittivity, with the ions free and the cell held: 9.34 in the plane of a and b and 11.4 along c, with a mean of 10.0. Of the 7.00 that the ions add to the mean, 2.23 comes from the vibration at 399 cm⁻¹ (kinetic energy 64% O and 36% Al), 2.09 from that at 570 cm⁻¹ (72% O and 28% Al) and 1.87 from that at 439 cm⁻¹ (60% O and 40% Al). The lowest vibration that adds 0.1 or more is at 385 cm⁻¹ (74% Al and 26% O), and adds 0.14. The polar vibrations' mean frequency, weighted by what each adds and taken over inverse squares, is 460 cm⁻¹.", "Optical vibrations at Γ, without the longitudinal shift, run from 305 to 762 cm⁻¹, and number 27. The lowest one's kinetic energy is 98% Al, and the highest one's 99% O. With the field that a long polar wave brings, the highest frequency in any direction is 912 cm⁻¹, and that vibration's kinetic energy is 54% O and 46% Al."]}, "run_times": {"this_calculation": ["Our DFT code, PBE0 DFPT Γ-point phonons with their ground state (10 atoms, 100 k-points): 2.1 min on 16 vCPUs (Intel Xeon).", "Our DFT code, PBE0 single point (10 atoms, 3×3×3 k-mesh): 10 s on 16 vCPUs (Intel Xeon).", "Our DFT code, PBE0 DFPT permittivity and Born charges with their ground state (10 atoms, 3×3×3 k-mesh): 15 s on 16 vCPUs (Intel Xeon).", "Together these used 40 vCPU-minutes."]}}